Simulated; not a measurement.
{"formula": "Nb5VW4", "space_group": "P4/mmm", "property": "orbital make-up of the electronic states", "method": {"name": "r²SCAN, with Löwdin's projections of the states", "program": "our DFT code", "known_error": "In our tests on 61 crystals, our DFT code and VASP agreed within 0.05 eV on a centre and 1 point on a share nine times in ten, but another choice of orbitals often changes a share by 10 to 60% of itself, and typically moves a centre by 0.1 eV, or by 0.3 for an early metal's d and 0.7 for a metal's p."}, "notes": ["Our DFT code projects the states on free atoms' orbitals, made orthogonal by Löwdin's method, and our own script averages over energy, so counts and shares are approximate.", "A shell's centre is the mean energy of the middle 80% of its filled states, over all its element's atoms, and its marks are the means around their 10% and 90% points. Its count includes its share of the bonds, so a formally empty shell has one too.", "Energies are from the Fermi level, and states are counted down to −17 eV. A shell may have gaps between its marks, so its centre is a mean and needn't be a level. Weight in a distant band can pull a mark far out, and the centre too.", "Densities of states are of both spins, and are converged to about 5%, except beside narrow peaks and in dips. Those at the Fermi level are averaged over about 0.1 eV, so beside a steep edge they take in its tail.", "The rest of the states lies in shells that aren't named, such as most elements' outer s, or in no orbital, as between the atoms. Most metals' empty p shells aren't projected on, so their neighbours' counts and shares take in part of that weight.", "These states are calculated without spin–orbit coupling, which would split W 5d.", "The remaining notes are on the crystal's structure and ground state.", "r²SCAN can give a metal moments that are too large, or that the real one lacks, and can choose the wrong order."], "values": {"filled_shells": {"Nb 4d": {"electrons_per_atom": 4.3, "centre_eV": -2.09, "lower_mark_eV": -4.0, "upper_mark_eV": -0.5}, "V 3d": {"electrons_per_atom": 3.8, "centre_eV": -1.47, "lower_mark_eV": -3.1, "upper_mark_eV": -0.3}, "W 5d": {"electrons_per_atom": 4.9, "centre_eV": -2.02, "lower_mark_eV": -3.9, "upper_mark_eV": -0.5}}, "states_at_the_fermi_level_per_eV_per_atom": 0.79, "mean_states_per_eV_per_atom_in_ranges_from_the_fermi_level": {"−1.5 to 0 eV": 1.27, "−0.3 to 0 eV": 0.93, "0 to 0.3 eV": 0.69, "0 to 1.5 eV": 0.5}, "shares_at_the_fermi_level_percent": {"Nb 4d": 39, "W 5d": 30, "V 3d": 15, "the rest": 16}, "states_at_the_fermi_level_per_eV_per_atom_of_its_element": {"Nb 4d": 0.61, "V 3d": 1.22, "W 5d": 0.58}}, "structure": {"cell": {"a": 3.227, "c": 16.065}, "sites": [["Nb", "1a", 0, 0, 0], ["Nb", "2g", 0, 0, 0.201], ["Nb", "2g", 0, 0, 0.4005], ["V", "1d", 0.5, 0.5, 0.5], ["W", "2h", 0.5, 0.5, 0.1005], ["W", "2h", 0.5, 0.5, 0.3023]], "relaxed_in": "r²SCAN", "starting_structure": "a calculated one from the Alexandria database"}, "ground_state": {"method": "r²SCAN", "program": "our DFT code", "energy_above_hull_meV_per_atom": 46, "magnetic_order": "antiferromagnetic"}, "notes_on_the_results": {"notes": ["Within 1.5 eV of the Fermi level the density of states, per eV and atom and averaged over about 0.1 eV, is highest (1.65) at −0.80 eV. It stays above half of that from −2.38 to −0.03 eV, which reaches beyond those 1.5 eV. Within 1.5 eV of the Fermi level it is lowest (0.36) at +0.80 eV."]}, "run_times": {"this_property": ["Our DFT code, r²SCAN single point with density of states, 2 runs (20 atoms, 900-point k-mesh for the density of states, spin-polarised): 73 s (192 k-points) and 2.6 min (576 k-points) on 16 vCPUs (Intel Xeon)."]}}